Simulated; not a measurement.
{"formula": "BaNb2F11", "space_group": "Ibam", "property": "orbital make-up of the electronic states", "method": {"name": "r²SCAN, with Löwdin's projections of the states", "program": "our DFT code", "known_error": "In our tests on 61 crystals, our DFT code and VASP agreed within 0.05 eV on a centre and 1 point on a share nine times in ten, but another choice of orbitals often changes a share by 10 to 60% of itself, and typically moves a centre by 0.1 eV, or by 0.3 for an early metal's d and 0.7 for a metal's p."}, "notes": ["Our DFT code projects the states on free atoms' orbitals, made orthogonal by Löwdin's method, and our own script averages over energy, so counts and shares are approximate.", "A shell's centre is the mean energy of the middle 80% of its filled states, over all its element's atoms, and its marks are the means around their 10% and 90% points. Its count includes its share of the bonds, so a formally empty shell has one too.", "What a shell has below the lowest energy that is counted, as in the 2s bands of N, O and F, is left out, so its count can be short.", "Energies are from the Fermi level, and states are counted down to −12 eV, or −17 for Ba 5p. A shell may have gaps between its marks, so its centre is a mean and needn't be a level. Weight in a distant band can pull a mark far out, and the centre too.", "Densities of states are of both spins, and are converged to about 5%, except beside narrow peaks and in dips. Those at the Fermi level are averaged over about 0.1 eV, so beside a steep edge they take in its tail.", "The rest of the states lies in shells that aren't named, such as most elements' outer s, or in no orbital, as between the atoms. Most metals' empty p shells aren't projected on, so their neighbours' counts and shares take in part of that weight.", "The empty d shell of Ba is projected on for the shares, and not for the counts.", "The d shell of Ba is wide enough to take in part of the neighbours' states, so its weight at the Fermi level can be too high.", "These states are calculated without spin–orbit coupling, which would split Ba 5p.", "The remaining notes are on the crystal's structure and ground state.", "Without a U, r²SCAN can turn an insulating oxide or halide with moments into a metal.", "r²SCAN can give a metal moments that are too large, or that the real one lacks, and can choose the wrong order."], "caution": "The crystal's structure or ground state is in some doubt; see the notes after the results.", "structure": {"cell": {"a": 7.696, "b": 10.136, "c": 12.106}, "sites": [["Ba", "4a", 0, 0, 0.25], ["Nb", "8j", 0.1287, 0.3211, 0], ["F", "4d", 0.5, 0, 0], ["F", "8j", 0.1379, 0.7161, 0], ["F", "16k", 0.0948, 0.1978, 0.1205], ["F", "16k", 0.247, 0.0769, 0.3896]], "relaxed_in": "r²SCAN", "starting_structure": "a calculated one from the Alexandria database"}, "values": {"filled_shells": {"Ba 5p": {"electrons_per_atom": 5.9, "centre_eV": -13.07, "lower_mark_eV": -13.1, "upper_mark_eV": -11.2}, "Nb 4d": {"electrons_per_atom": 2.3, "centre_eV": -7.4, "lower_mark_eV": -9.2, "upper_mark_eV": -0.7}, "F 2p": {"electrons_per_atom": 5.5, "centre_eV": -6.64, "lower_mark_eV": -8.6, "upper_mark_eV": -5.4}}, "states_at_the_fermi_level_per_eV_per_atom": 0.091, "mean_states_per_eV_per_atom_in_ranges_from_the_fermi_level": {"−1.5 to 0 eV": 0.048, "−0.3 to 0 eV": 0.15, "0 to 0.3 eV": 0.24, "0 to 1.5 eV": 0.39}, "shares_at_the_fermi_level_percent": {"Nb 4d": 73, "F 2p": 21, "Ba 5d": 1, "the rest": 5}, "states_at_the_fermi_level_per_eV_per_atom_of_its_element": {"Ba 5d": 0.007, "Nb 4d": 0.46, "F 2p": 0.025}}, "ground_state": {"method": "r²SCAN", "program": "our DFT code", "energy_above_hull_meV_per_atom": 51, "magnetic_order": "ferromagnetic", "kind_of_order_is_decided_in_this_method": false}, "notes_on_the_results": {"notes": ["Within 1.5 eV of the Fermi level the density of states, per eV and atom and averaged over about 0.1 eV, is highest (0.67) at +1.00 eV. It stays above half of that from +0.53 to +1.13 eV. Unaveraged, it is under 0.002, as in a gap or a very light band, from about −5.07 to −0.48 eV.", "The remaining notes are on the crystal's structure and ground state.", "The magnetic order is undecided, since the lowest states are too close to rank with confidence."]}, "run_times": {"this_property": ["Our DFT code, r²SCAN single point with density of states, 2 runs (28 atoms, 6×6×6 k-mesh, 10×10×10 k-mesh for the density of states, spin-polarised): 3.0 to 3.5 min each on 16 vCPUs (AMD EPYC).", "Of these, the runs added for the analysis of the shells (methods run: r²SCAN) used 55 vCPU-minutes.", "Of these, the runs added for the analysis of the Fermi level (methods run: r²SCAN) used 49 vCPU-minutes.", "A calculation may also rest on runs that weren't added for it."]}}